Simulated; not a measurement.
{"series": "Loss of Et from M(MeCp)Et3 as a radical, in the gas", "what_changes": "the central atom, M", "about": "These values are gathered from the members' own records, and the series may have further members that aren't given here. A pair of members is compared in the methods that have both. The methods disagree on it if two put it in opposite orders, each by more than any stated margin, and it's otherwise too close to tell if one is within that margin. Signs are counted likewise. A percentage is null where the mean size is within the margin. Agreement between methods doesn't show that they're right.", "quantities": [{"quantity": "the reaction's enthalpy at 298 K, in kJ/mol", "methods_and_checks": ["Single points, in Gaussian bases, on PBE0-D3(BJ) structures, with shared vibrational and spin–orbit terms. CCSD(T) is in a triple-zeta basis, with MP2's correction to quadruple zeta. A member may never have been made. The check that follows covers only the members that are marked as within it. On 30 measured transition metals' bond enthalpies (nearly all to F, Cl or methyl, and none of them to Zr or Hf), ωB97M-V is off by a mean of 18 kJ/mol (4.8%), and passes the marks that were set beforehand."], "members": [{"member": "Ti(MeCp)Et3", "note": "It's within the check.", "ωB97M-V": 203.1, "PBE0-D3(BJ)": 202.3, "r²SCAN-D4": 208.8, "ωB97M(2)": 219.8, "CCSD(T)": 225.0}, {"member": "Zr(MeCp)Et3", "ωB97M-V": 262.6, "PBE0-D3(BJ)": 248.6, "r²SCAN-D4": 234.5, "ωB97M(2)": 264.2, "CCSD(T)": 264.1}, {"member": "Hf(MeCp)Et3", "ωB97M-V": 310.0, "PBE0-D3(BJ)": 291.4, "r²SCAN-D4": 276.5, "ωB97M(2)": 308.0, "CCSD(T)": 305.1}], "agreement": {"margin": 4.0, "all methods": {"on_each_member's_sign": {"agree": 3, "disagree": 0}, "on_each_pair's_order": {"agree": 3, "disagree": 0}}, "PBE0-D3(BJ) against ωB97M-V": {"on_each_member's_sign": {"agree": 3, "disagree": 0}, "on_each_pair's_order": {"agree": 3, "disagree": 0}, "mean_difference": -11.1, "mean_absolute_difference_as_percent_of_the_mean_size": 4.3, "mean_absolute_difference_in_changes_between_members_as_percent_of_their_mean_size": 16.7}, "r²SCAN-D4 against ωB97M-V": {"on_each_member's_sign": {"agree": 3, "disagree": 0}, "on_each_pair's_order": {"agree": 3, "disagree": 0}, "mean_difference": -18.6, "mean_absolute_difference_as_percent_of_the_mean_size": 8.7, "mean_absolute_difference_in_changes_between_members_as_percent_of_their_mean_size": 36.7}, "ωB97M(2) against ωB97M-V": {"on_each_member's_sign": {"agree": 3, "disagree": 0}, "on_each_pair's_order": {"agree": 3, "disagree": 0}, "mean_difference": 5.43, "mean_absolute_difference_as_percent_of_the_mean_size": 2.6, "mean_absolute_difference_in_changes_between_members_as_percent_of_their_mean_size": 17.5}, "CCSD(T) against ωB97M-V": {"on_each_member's_sign": {"agree": 3, "disagree": 0}, "on_each_pair's_order": {"agree": 3, "disagree": 0}, "mean_difference": 6.17, "mean_absolute_difference_as_percent_of_the_mean_size": 3.6, "mean_absolute_difference_in_changes_between_members_as_percent_of_their_mean_size": 25.1}}}, {"quantity": "the length of the bond that breaks, in Å", "methods_and_checks": ["Relaxed in PBE0-D3(BJ), in the DFT code. On 33 measured gas-phase bond lengths, PBE0-D3(BJ) is off by a mean of 0.009 Å (0.5%), and passes the marks that were set beforehand."], "members": [{"member": "Ti(MeCp)Et3", "PBE0-D3(BJ)": 2.095}, {"member": "Zr(MeCp)Et3", "PBE0-D3(BJ)": 2.26}, {"member": "Hf(MeCp)Et3", "PBE0-D3(BJ)": 2.223}]}]}